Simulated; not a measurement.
{"formula": "CsGeBr3", "space_group": "R3m", "property": "the gap in a hybrid that is tuned to an exact condition in this crystal", "method": {"name": "an optimally tuned hybrid, starting from the crystal as relaxed in r²SCAN+rVV10", "program": "Our DFT code; Quantum ESPRESSO 7.5 and the patched development version 8.0dev_s227 for the tuning; Wannier90 4.0.3", "run_in": "an optimally tuned hybrid with spin–orbit coupling", "in_general": "It is a PBE-based variant of Wing et al.'s hybrid (arXiv:2012.03278). Exact exchange has a share 1/ε∞ at long range. At short range it is tuned until removing an electron from a valence Wannier function costs its level's depth. Elements beyond Ni bring spin–orbit coupling. On 16 simple solids' measured cells, ours missed measured gaps by 0.13 eV on average, 0.4 at worst, allowing for omitted zero-point motion. Quantum ESPRESSO gives the energies, Wannier90 the function, pydefect the images' term and our DFT code the bands. Our own scripts find the share and the function's level and spread, and take spin–orbit coupling and off-mesh edges from a simpler hybrid.", "caveats": ["With r²SCAN's permittivity in place of a hybrid's, this version's gaps lay 0.1 eV under the published method's on average in 16 solids, and 0.3 eV under at most."]}, "notes": ["The crystal as relaxed in r²SCAN+rVV10 was calculated, with no atom moved, in a hybrid based on PBE whose share of exact exchange changes smoothly with the distance between electrons, from one value to another, and is half-way at 1.3 Å. That distance, set by a range parameter of 0.2 per bohr, is held fixed. Quantum ESPRESSO and Wannier90 tuned the share, and our DFT code gave the bands.", "The share at short range was tuned on a Wannier function of the topmost isolated valence bands (9 per formula unit), the one whose mean level was highest in a first trial. Its centre is at Br, and its spread is 2.11 Å²."], "values": {"band_gap_by_the_optimally_tuned_hybrid_in_eV": 2.11, "excess_of_the_least_direct_gap_over_the_band_gap_by_the_optimally_tuned_hybrid_in_eV": 0, "tuned_share_of_exact_exchange_at_short_range_in_%": 41.2, "spread_of_the_Wannier_function_that_it's_tuned_on_in_Å²": 2.11}, "structure": {"cell": {"a": 7.827, "c": 9.849}, "sites": [["Cs", "3a", 0, 0, 0], ["Ge", "3a", 0, 0, 0.4767], ["Br", "9b", 0.1606, 0.8394, 0.3423]], "relaxed_in": "r²SCAN+rVV10", "starting_structure": "a calculated one from the Materials Project"}, "notes_on_the_results": {"notes": ["At long range the share is 19.7%, the inverse of the electronic permittivity, which by perturbation theory in r²SCAN is 5.07, the mean of the principal values 4.99, 5.11 and 5.11.", "In exact theory, taking an electron out of the highest filled level costs just that level's depth. A solid's bands are too spread out to show whether a hybrid obeys this, so it is asked of the function. In a cell of 20 atoms, with 0.46 eV added for the hole's periodic images, taking the electron out cost 0.31 eV more than the depth at a share of 28%, and 0.02 eV less than the depth at a share of 42%. A straight line through those gives the tuned share, 41.2%. An error of a tenth in the images' term would move that by 2.0 points.", "Band gap in the tuned hybrid, with spin–orbit coupling: 2.11 eV, direct, at the zone-boundary point k = (0, 0, 1.5). Without the coupling the band gap is 2.17 eV. Here k is in the reciprocal axes of the conventional cell."]}, "run_times": {"this_calculation": ["Our DFT code, r²SCAN DFPT permittivity and Born charges with their ground state (5 atoms, 128 k-points, 686-point k-mesh for the density and further k-points of its own for the field's response): 62 s on 4 vCPUs (AMD EPYC).", "pydefect, image-charge correction: 2 s on 4 vCPUs (AMD EPYC).", "Our DFT code, PBE-based global hybrid single point with band energies (5 atoms, 108 k-points, bands at 1 k-point): 25 s on 16 vCPUs (AMD EPYC).", "Our DFT code, range-separated hybrid single point (5 atoms, 108 k-points): 17 s on 16 vCPUs (AMD EPYC).", "Our DFT code, r²SCAN+SOC single point with band energies (5 atoms, 32 k-points, with a search for the band edges over many further k-points): 6 s on 16 vCPUs (AMD EPYC).", "Our DFT code, PBE-based global hybrid+SOC single point with band energies (5 atoms, 108 k-points, bands at 1 k-point): 2.8 min on 16 vCPUs (Intel Xeon)."]}}